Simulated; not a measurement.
{"formula": "TaVWMo3", "space_group": "P2_1/m", "property": "relaxed structure and formation energy", "method": {"name": "r²SCAN", "program": "dft", "known_error": "On alloys and other crystals with few anions or none in our tests, it missed measured formation enthalpies by 0.05 eV per atom and volumes by 1.5% on average. Its competing phases and elements may have used any of our builds. Put on one zero, their energies agreed within 0.13 meV per atom in nine of ten, but about one magnetic run in fifty ended in another state."}, "notes": ["A learned potential took the relaxation's first steps, and DFT finished it. No distortion of lower symmetry was looked for, except any that an order of spins or orbitals brings, so the crystal may be unstable against one.", "The values with spin–orbit coupling rest on a further run, with no atom moved. All the others leave it out.", "The hull is built from a list of measured and predicted phases of these elements, in the same method. Most of those were relaxed by a learned potential and then loosely by DFT, which in a few left the potential's cell as it was.", "In our tests the cohesive energies of 22 transition metals missed by 0.4 eV per atom on average, and a compound carries its elements' errors in proportion.", "The states at the Fermi level are averaged over about 0.1 eV.", "A label such as Mo1 counts that element's sites, in the structure's order.", "The formation energy is relative to bcc Ta, bcc V, bcc W and bcc Mo.", "Our list of phases has no other structure of this formula, so none was compared."], "values": {"formation_energy_eV_per_atom": -0.088, "energy_above_hull_meV_per_atom": 62, "cohesive_energy_eV_per_atom": 6.34, "band_gap_eV": 0.0, "states_at_fermi_level_per_eV_per_atom": 0.49, "unenhanced_sommerfeld_coefficient_mJ_per_K2_per_mol_of_atoms": 1.16, "density_g_per_cm3": 12.46, "volume_Å3_per_atom": 15.63, "magnetic_order": "none", "formation_energy_with_spin_orbit_eV_per_atom": -0.085, "band_gap_with_spin_orbit_eV": 0.0, "states_at_fermi_level_with_spin_orbit_per_eV_per_atom": 0.49, "dimensions_of_bonding": 3, "is_polar": false, "nearest_neighbours_Å": {"Mo–Mo": 2.65, "V–Mo": 2.67, "W–W": 2.69, "Ta–W": 2.74}, "neighbours": {"Ta": "2 W at 2.74 Å, 3 V (2 at 2.74 and 1 at 3.21 Å), 5 Mo (2 at 2.76 and 3 at 3.13 to 3.19 Å) and 4 Ta (2 at 2.78 and 2 at 3.15 Å)", "V": "8 Mo (6 at 2.67 to 2.75 and 2 at 3.11 Å), 3 Ta (2 at 2.74 and 1 at 3.21 Å), 2 V at 3.15 Å and 1 W at 3.18 Å", "W": "4 W (2 at 2.69 and 2 at 3.15 Å), 2 Ta at 2.74 Å, 7 Mo (4 at 2.74 to 2.75 and 3 at 3.15 to 3.20 Å) and 1 V at 3.18 Å", "Mo1": "7 Mo (4 at 2.69 to 2.73 and 3 at 3.10 to 3.15 Å), 3 V (2 at 2.72 and 1 at 3.11 Å), 3 W (2 at 2.74 and 1 at 3.15 Å) and 1 Ta at 3.13 Å", "Mo2": "7 Mo (4 at 2.65 to 2.75 and 3 at 3.11 to 3.15 Å), 3 V (2 at 2.75 and 1 at 3.11 Å), 3 Ta (2 at 2.76 and 1 at 3.19 Å) and 1 W at 3.20 Å", "Mo3": "2 V at 2.67 Å, 8 Mo (4 at 2.73 to 2.75 and 4 at 3.10 to 3.15 Å), 3 W (2 at 2.75 and 1 at 3.15 Å) and 1 Ta at 3.16 Å"}, "lowest_mixture_of_other_formulas": [{"formula": "VMo2", "space_group": "I4/mmm", "share_of_atoms": 0.333, "formation_energy_eV_per_atom": -0.131, "structure_is_from": "Alexandria"}, {"formula": "Ta2Mo3", "space_group": "I4/mmm", "share_of_atoms": 0.278, "formation_energy_eV_per_atom": -0.199, "structure_is_from": "Alexandria"}, {"formula": "VW3", "space_group": "Fm-3m", "share_of_atoms": 0.222, "formation_energy_eV_per_atom": -0.092, "structure_is_from": "the Materials Project"}, {"formula": "TaMo2", "space_group": "I4/mmm", "share_of_atoms": 0.167, "formation_energy_eV_per_atom": -0.182, "structure_is_from": "OQMD"}], "energy_above_that_mixture_meV_per_atom": 62}, "structure": {"cell": {"a": 7.023, "b": 3.149, "c": 8.947, "beta": 108.57}, "sites": [["Ta", "2e", 0.0008, 0.25, 0.1284], ["V", "2e", 0.6619, 0.25, 0.7888], ["W", "2e", 0, 0.25, 0.6217], ["Mo", "2e", 0.3364, 0.25, 0.4581], ["Mo", "2e", 0.3396, 0.25, 0.9602], ["Mo", "2e", 0.6619, 0.25, 0.2917]], "relaxed_in": "r²SCAN", "before_relaxation": {"source": "a calculated one from the Alexandria database", "space_group": "P2_1/m", "cell": {"a": 7.055, "b": 3.17, "c": 8.985, "beta": 108.52}, "sites": [["Ta", "2e", 0.0009, 0.25, 0.1283], ["V", "2e", 0.6622, 0.25, 0.7889], ["W", "2e", 0.0001, 0.25, 0.6218], ["Mo", "2e", 0.3363, 0.25, 0.4579], ["Mo", "2e", 0.3392, 0.25, 0.9604], ["Mo", "2e", 0.6615, 0.25, 0.2916]]}}, "notes_on_the_results": {"notes": ["No lower state came from starting with parallel or opposed spins."]}, "run_times": {"relaxation_and_ground_state": ["The learned potential PET-OMat, first guess at the structure, which DFT may not use (12 atoms): 7 s on 4 vCPUs (Intel Xeon).", "r²SCAN single point, 4 runs (12 atoms): from 12 s (180 k-points, light settings) to 16 s (48 k-points, spin-polarised) on 4 vCPUs (AMD EPYC), summing to 55 s.", "r²SCAN single point, 9 runs: from 6 s (12 atoms, 160 k-points, spin-polarised, light settings) to 27 s (24 atoms, 80 k-points, spin-polarised, light settings) on 16 vCPUs (AMD EPYC), summing to 2.1 min.", "r²SCAN relaxation, 2 runs (12 atoms): 11 s (192 k-points, 5 steps) and 19 s (480 k-points, 6 steps) on 16 vCPUs (AMD EPYC).", "r²SCAN single point with band energies (12 atoms, 264 k-points, bands at 342 k-points): 17 s on 16 vCPUs (AMD EPYC).", "r²SCAN single point with density of states (12 atoms, 108 k-points, 864-point k-mesh for the density of states): 12 s on 16 vCPUs (AMD EPYC).", "r²SCAN+SOC single point with density of states (12 atoms, 108 k-points, 864-point k-mesh for the density of states): 30 s on 16 vCPUs (AMD EPYC).", "Together these used 62 vCPU-minutes."]}}